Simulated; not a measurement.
{"formula": "La8CoIn2", "space_group": "C2/m", "property": "magnetic ground state among collinear orders", "method": {"name": "r²SCAN", "program": "dft", "known_error": "On metals of V to Ni other than oxides and halides in our tests, it told rightly whether a magnet has a net moment or is an antiferromagnet in 82 of 96, made strong magnets' net moments 14% too large on average, and gave moments to 13 of 22 that have no magnetic order. Its competing phases and elements may have used any of our builds. Put on one zero, their energies agreed within 0.13 meV per atom in nine of ten, but about one magnetic run in fifty ended in another state."}, "notes": ["The moments are spins alone, and a site's is that within a sphere whose radius is about 0.4 of its atom's shortest bond.", "r²SCAN puts the magnetic metals Cr, Fe and Co too low in energy beside many of their compounds, so one that has been made can seem unstable, most of all where that element is among its competing phases.", "Plain r²SCAN's moments in the antiferromagnetic metals that we tested were about right where the measured ones are large, but 1 to 2 μB too high where those are about 2 μB or less. Plain r²SCAN also gives moments, small or large, to many metals that have no magnetic order."], "caution": "Some of these results are doubtful; see the notes after them.", "structure": {"cell": {"a": 18.94, "b": 5.657, "c": 6.919, "beta": 112.07}, "sites": [["La", "4i", 0.0873, 0, 0.379], ["La", "4i", 0.1448, 0, 0.9189], ["La", "4i", 0.2848, 0, 0.7567], ["La", "4i", 0.4979, 0, 0.214], ["Co", "2a", 0, 0, 0], ["In", "4i", 0.3273, 0, 0.3177]], "relaxed_in": "r²SCAN", "starting_structure": "a calculated one from the Alexandria database"}, "values": {"magnetic_order": "antiferromagnetic", "kind_of_order_is_decided_in_this_method": true, "net_moment_μB_per_formula_unit": 0.0, "site_moments_μB": {"Co": [0.62, -0.62]}, "list_of_orders": [{"order": "the ground state's order (spins opposed in none of the Co–Co pairs at 5.66 Å, none at 6.92 Å and all at 9.81 Å)", "energy_meV_per_magnetic_atom": -9.5}, {"order": "spins opposed in none of the Co–Co pairs at 5.66 Å, all at 6.92 Å and none at 9.81 Å", "energy_meV_per_magnetic_atom": -6.8}, {"order": "parallel spins", "energy_meV_per_magnetic_atom": 0}, {"order": "spins opposed in none of the Co–Co pairs at 5.66 Å, all at 6.92 Å and all at 9.81 Å (0.5 μB on Co)", "energy_meV_per_magnetic_atom": 1.2}, {"order": "spins opposed in all of the Co–Co pairs at 5.66 Å, all at 6.92 Å and half at 9.81 Å (0.4 μB on Co)", "energy_meV_per_magnetic_atom": 5.4}]}, "ground_state": {"method": "r²SCAN", "program": "dft", "energy_above_hull_meV_per_atom": 23}, "notes_on_the_results": {"notes": ["By their coarse meshes of k-points, the list's energies can be several meV off.", "Spins are parallel out to 8.94 Å, and opposed in all of the Co–Co pairs at 9.81 Å and in all at 9.88 Å. The spins form alternating (100) layers, 8.8 Å apart.", "This is the lowest state found from seven collinear starts. The list's distances and energies, per Co, are from rougher runs with fewer k-points, on the structure relaxed from parallel spins. With the full k-points, and relaxed only where that promised a gain, this state lies 7.4 meV per Co below parallel spins. Relaxing this order promised next to no gain, so its structure is the one to which the parallel start relaxed. The list leaves out further states, from +6.4 up."]}}